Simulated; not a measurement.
{"formula": "Al2GeSe", "space_group": "I-42d", "property": "point defect", "of": {"defect": "Si on Al's site"}, "method": {"name": "HSE06 supercell at one k-point, with the atoms held where r²SCAN left them after a search in PBEsol, and corrected for its size", "program": "VASP 6.6.1, with our DFT code for the band gap and the permittivities, and pydefect 0.10.1 for the correction", "known_error": "Twenty donors' levels were 0.13 eV from measured ones on average, but the eight deeper than 0.1 eV were 0.3 off and the worst 1.2."}, "notes": ["Charges from +1 to −1 were calculated, in a supercell of 48 atoms whose images lie 10.7 Å apart. There, at one mean-value k-point, away from Γ, VASP relaxed eleven defect structures with PBEsol, and then, with r²SCAN, the best at each charge that the defect held. A relaxation stops, often at its first step in the second functional, once it is predicted to gain under 4 meV more in the first or 8 meV in the second, and that gain is counted. One that runs out of steps may have up to 50 meV left. The size correction (after Kumagai and Oba) uses a static permittivity of 12.1 to 12.4 by axis.", "Only the nearest neighbours are listed, so longer bonds may be left out.", "The remaining notes are on the crystal's structure and ground state.", "The gap in r²SCAN is typically 20 to 30% too narrow, by our tests."], "caution": "Some of these results are doubtful; see the notes after them.", "values": {"host_band_gap_eV": 1.81, "stable_charges": null, "transition_levels": [{"charges": "+1/0", "above_valence_band_eV": null, "below_conduction_band_eV": null}, {"charges": "0/-1", "above_valence_band_eV": null, "below_conduction_band_eV": null}]}, "structure": {"cell": {"a": 5.723, "c": 11.576}, "sites": [["Al", "8d", 0.2317, 0.25, 0.125], ["Ge", "4a", 0, 0, 0], ["Se", "4b", 0, 0, 0.5]], "relaxed_in": "r²SCAN", "starting_structure": "a calculated one from the Alexandria database"}, "ground_state": {"method": "r²SCAN", "program": "our DFT code", "energy_above_hull_meV_per_atom": 13, "magnetic_order": "none"}, "notes_on_the_results": {"notes": ["VASP then ran HSE06 on four of the defect's structures and on the perfect cell, with the atoms held. Those are the states that were stable in r²SCAN or might become so, and the hybrid hasn't tested any other charge. The valence-band top is the perfect cell's highest level, moved by r²SCAN's step from its k-point to the true top, and the gap of 1.8 eV is HSE06's by our DFT code.", "As the Fermi level rises through the gap, the defect's charge seems to go from +1 to 0, then −1. (+1/0) isn't settled: at a charge of 0, the study in r²SCAN, with self-interaction taken out, traps its electron, and the hybrid binds it less than that study does, and by under 0.6 eV if at all, on a structure from that study. Whatever that state's energy, the charges +1 and −1 cross 1.69 eV above the valence-band top and 0.12 eV below the conduction-band bottom, so the donor level is at least that deep. (0/−1) isn't settled: at a charge of 0, the study in r²SCAN, with self-interaction taken out, traps its electron, and the hybrid binds it less than that study does, and by under 0.6 eV if at all, on a structure from that study. The charge of −1 may not be stable at all, since the state at a charge of 0 may lie lower.", "Counting from the valence-band top, the study from r²SCAN's energies, in the same gap, has (+1/0) at 1.37 eV. That study's energy at a charge of 0 isn't plain r²SCAN's, whose self-interaction tends to spread a carrier. The trapped electron's energy is taken from its orbital, as calculated in the same structure without that carrier. Not all of that study's levels are settled.", "At a charge of +1, it has 2 Ge at 2.38 Å and 2 Se at 2.48 Å, where Al had 2 Ge at 2.43 Å and 2 Se at 2.55 Å. At a charge of −1, it has 2 Ge at 2.48 Å and 2 Se at 2.64 to 2.71 Å, where Al had 2 Ge at 2.43 Å and 2 Se at 2.55 Å, and lies 0.5 Å off the site.", "With self-interaction taken out, the study in r²SCAN traps an electron 0.44 eV from the conduction-band bottom, at a charge of 0. Methods can differ by half an eV or more on such a carrier, even on one structure.", "These further numbers aren't settled. A state at a charge of 0 isn't counted, since a carrier is bound less than in r²SCAN with its self-interaction taken out. If it is counted, then by HSE06's own states, at +1, 0 and −1, (+1/0) lies 0.22 eV below the conduction-band bottom, and (0/−1) lies 0.01 eV below the conduction-band bottom.", "No starting structure put a second electron into the first one's distortion, so a state with two may lie lower than any here, which would deepen its level or add one."]}, "run_times": {"this_property": ["Our DFT code, r²SCAN single point (8 atoms, 75 k-points): 6 s on 4 vCPUs (AMD EPYC).", "Our DFT code, HSE06 single point with band energies (8 atoms, 75 k-points, bands at 6 k-points): 67 s on 16 vCPUs (AMD EPYC).", "Our DFT code, r²SCAN single point with band energies (8 atoms, 5×5×5 k-mesh, bands at 4 k-points): 7 s on 4 vCPUs (AMD EPYC).", "Our DFT code, r²SCAN DFPT Γ-point phonons, permittivity and Born charges with their ground state (8 atoms, 75 k-points, further k-points of its own for the field's response): 32 s on 16 vCPUs (AMD EPYC).", "pydefect, finite-size charge corrections, 17 runs: 2 to 3 s each on 4 vCPUs, summing to 35 s.", "Its runs, timed or not, include those on the perfect crystal, and the semilocal search for the defect's structures."]}}